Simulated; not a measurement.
{"formula": "La2Ir2In", "space_group": "P4/mbm", "property": "Mössbauer parameters", "of": {"nucleus": "193Ir"}, "method": {"name": "r²SCAN", "program": "dft", "known_error": "These runs use's own PAW data, which differ from the ground state's."}, "notes": ["Spin–orbit coupling is left out, which can move the gradients at and beside Ir and In. In our tests it moved some heavy elements' by next to nothing, and Bi's in Bi₂Se₃ by over half."], "caution": "The crystal's structure or ground state is in some doubt; see the notes after the results.", "values": {"sites": {"Ir": {"isomer_shift_mm_per_s": 1.89, "quadrupole_splitting_mm_per_s": 3.05, "Vzz_1e21_V_per_m2": 19.0, "asymmetry": 0.51, "Vzz_axis": "along c"}}}, "structure": {"cell": {"a": 7.638, "c": 4.083}, "sites": [["La", "4g", 0.1786, 0.6786, 0], ["Ir", "4h", 0.3754, 0.8754, 0.5], ["In", "2b", 0, 0, 0.5]], "relaxed_in": "r²SCAN", "starting_structure": "a calculated one from the Alexandria database"}, "ground_state": {"method": "r²SCAN", "program": "dft", "energy_above_hull_meV_per_atom": 77, "magnetic_order": "none"}, "notes_on_the_results": {"notes": ["The parameters are for atoms at rest. Velocities are for the γ ray of 73 keV. The splitting has the sign of eQVzz, for the ground level's tabulated quadrupole moment Q of +751 mb (Stone, IAEA, INDC(NDS)-0833, 2021).", "By Löwdin's projections in the DFT code, Ir's d orbitals hold 8.17 electrons, and dxy + dx²−y² − (dxz + dyz)/2 − dz² is −0.11, with z along the axis of Vzz. These counts move charge from anions to cations, so they compare only between sites with like neighbours, and to about 0.03 electron. A positive imbalance makes Vzz more positive, but uneven p orbitals, which aren't counted, often outweigh it.", "The isomer shift is against Ir metal, from the density at the nucleus by a straight line that is fitted to the measured shifts of 7 sites. So few sites make the known error itself unsure, and five of them are complex ions, which we calculated in salts of our own choice.", "The remaining notes are on the crystal's structure and ground state.", "Another structure of this formula, one from Alexandria in space group C2/c, lies 76 meV per atom below the crystal."]}, "run_times": {"this_property": ["r²SCAN single point with electric field gradients (10 atoms, 1,664 k-points): 3.0 min on 4 vCPUs (Intel Xeon).", "r²SCAN single point with electric field gradients on a coarser k-mesh as a check (10 atoms, 784 k-points): 79 s on 4 vCPUs (Intel Xeon).", "r²SCAN single point (10 atoms, 384 k-points): 66 s on 4 vCPUs (Intel Xeon).", "Together these used 21 vCPU-minutes."]}}